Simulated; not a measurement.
{"title": "Selective deposition: the packing of a layer of SiMe₂(NMe₂)₂ [bis(dimethylamino)dimethylsilane] on TiN(111), with a full layer of O in the places of the next N, and H on one O in three", "series": [{"series": "Selective deposition: a layer of SiMe₂(NMe₂)₂ [bis(dimethylamino)dimethylsilane] on each surface", "what_changes": "the surface"}, {"series": "Selective deposition: a layer of each inhibitor on TiN(111), with a full layer of O in the places of the next N, and H on one O in three", "what_changes": "the inhibitor"}], "layer": "a layer of SiC₄H₁₂N from SiMe₂(NMe₂)₂, held by Si–O bonds, in place of some of the face's H", "equation": "SiMe₂(NMe₂)₂ + H* → SiC₄H₁₂N* + C₂H₇N", "notation": "A star marks what is bound to the surface.", "method": {"slab": "The slab was cut from the bulk crystal, with 7 atomic layers, of which 4 are Ti. The lowest 3 are held at the bulk's places. A held layer of O covers its back. Its pattern was then repeated in a wider cell. For this record DFT relaxed all but the 84 held atoms of the slab's 196 (Ti₈₄N₆₃H₇O₄₂), in a periodic cell of 13.69 by 13.69 Å at 120° (1.62 nm²) that is 27.5 Å high.", "dft": "Plane-wave PAW DFT, with a cutoff of 540 eV (around which the plane waves fade out), a 2×2 mesh of k-points shifted from Γ by 0.5 and 0.5 of a step, Gaussian smearing of 0.2 eV and a dipole correction. Each gas is one molecule in a box, at the same cutoff. Structures were converged on r²SCAN+rVV10's own forces, nearly always to 0.04 eV/Å, and to 0.1 unless a doubt says otherwise, by our optimiser, in which a learned potential only chooses the next point. Each energy is then a single point with a search for lower electronic states, magnetic ones included. The values in optB88-vdW, rev-vdW-DF2 and RPBE are such single points on r²SCAN+rVV10's structures, and not those methods' own minima or saddles. RPBE has no dispersion term, so can put a state that dispersion binds, as it does a large adsorbed molecule, far too high.", "form": "Its form is the product of a first reaction on the clean face: exchange of its NMe₂ with the face's O–H.", "search": "Molecules were added one at a time, from 332 starts in all, which the potential PET-MAD (PET-MAD-S 1.6, learned from r²SCAN without spin), with D3(BJ) added, relaxed and ranked. In that search each took the lowest site that was left, and the earlier ones kept theirs, though DFT may have preferred other sites at each coverage. The best were also annealed from 450 K with a second learned potential. At each listed coverage DFT took a few steps from the best few of each search, and relaxed the lowest. A lower packing may exist."}, "known_errors": ["This method's transition states missed our check against measurements: r²SCAN+rVV10 put 18 of 19, mostly of small molecules on silicon and metals, lower against the gas than experiments do, and was off by 0.38 eV on average (76% of their mean size, or 3.7 decades in a rate at 250 °C), and rev-vdW-DF2 by 0.30 eV (59%). A second check judged r²SCAN+rVV10's mean errors by pass marks that we fixed beforehand. Its measurements are mostly of small molecules, and its desorptions mostly of weakly bound ones, near 200 K. The 55 free-energy barriers to desorption from metals were 22% off, mostly too high, which passes, but is no better than guessing one value for all (rev-vdW-DF2 was 30% off, mostly too low, and misses). Without Au and Ag r²SCAN+rVV10's error is 32%, which would miss. The 31 on bare oxides and graphite were 18% off, which passes (rev-vdW-DF2 was 29% off, and misses). The 20 prefactors of desorption were 1.5 decades off, mostly too high, which only just passes, but is no better than guessing one value for all. The 16 free-energy barriers to a first reaction on metals were 26% off, mostly too low, which misses (rev-vdW-DF2 was 26% off, mostly too low, and misses). The 14 free-energy barriers to a layer's decomposition on metals were 51% off, mostly too high, which misses, and is no better than guessing one value for all (rev-vdW-DF2 was 50% off, and misses). The worst was four times too high, in a perfect layer that left its fragments no free site, and 3 more layers gave no value. The 10 chances that a precursor reacts at a collision were 4.2 decades off, too high in 8, which misses, and is no better than guessing one value for all (rev-vdW-DF2 was 4.0 decades off, too high in 8, and misses). About half of those references are our estimates from the dose that saturates a face, whereas the calculation is for its best site. The 12 chances that H₂ or CH₄ reacts at a collision with a metal were 1.6 decades off, too high in 12, which passes (rev-vdW-DF2 was 1.0 decades off, too high in 10, and passes). The 43 full layers' densities were 27% off, which misses. On metals the outcome was right for 42 of 43 molecules that react on heating, and 18 of 27 that leave whole, which misses. Another 5 of its slowest cases hadn't ended. No rate was checked for a precursor of Mo, Ru or Hf, on a native oxide, or for any precursor on a layer.", "Of 30 random early layers that were searched again, twice as hard and from another seed, 28 (nine on conductors) were compared in r²SCAN+rVV10, as the other two had since been given another form. The full layer's count changed in 10 (36%), by one molecule in seven and by two in three, so its density is rough. At the same coverage the mean energy of adding moved by 0.05 eV on average (4% of its mean size), either way. The first molecule's moved by over 0.1 eV in five, and by 0.69 eV (32%) at most.", "The full, ordered layer is an idealised ending.", "Every molecule takes one form, that of the first on the clean face, and counts only if it lies about as close to the face as that. Later reactions, such as further bonds to the face or cross-links, are left out, as are the barriers to adding each molecule. The cell holds a whole number of molecules, so the density comes in steps of 0.62 per nm². A real layer has disorder and gaps that so small a cell can't show.", "Energies are electronic ones, extrapolated to no smearing, with no zero-point, thermal or entropy terms and no spin–orbit coupling. They hold for this slab and coverage, and the slab's size wasn't varied for this case.", "These are calculated steps on ideal slabs, and no forecast of whether or where a film grows, even where the methods agree. A rule that we built on such steps called 22 of 50 published cases of selective deposition rightly (44%), where always saying “no selectivity” gets 25.", "Our oxidised TiN ends in a closed, ordered layer, in which each O is bonded to three Ti, with no terminal OH or open Ti. In r²SCAN+rVV10 at 250 °C, eight inhibitors reacted 3 to 26 decades more slowly on it than on our amorphous TiO₂, so a real, disordered oxide on TiN may be far more reactive."], "doubts": ["Some of these results are doubtful; see the notes after them."], "coverages": {"about": "An energy of adding is the equation's, for each molecule that was added since the row before, and is negative where that is favourable. Heights are those of each molecule's top atom above the clean face's four highest heavy atoms. The hidden share and the widest opening (a circle's diameter) are of the molecules' van der Waals spheres, seen from straight above. The spacing is the mean distance to the nearest molecule's foot. Charges are Bader's, for each molecule's largest fragment. All but the energies are r²SCAN+rVV10's.", "in_order": [{"molecules": 0, "per_nm2": 0.0, "protons_on_the_face": {"O–H": 7}, "dipole_e_Å": 2.15, "work_function_eV": 3.52}, {"molecules": 1, "per_nm2": 0.6, "energy_of_adding_eV": {"r²SCAN+rVV10": -1.94, "rev-vdW-DF2": -1.75, "optB88-vdW": -2.06, "RPBE": -0.98}, "bonds_to_the_face": {"Si–O": {"for_each_molecule": 1.0, "mean_Å": 1.65}}, "hydrogen_bonds": {"its N–H to the face's O": {"for_each_molecule": 1.0, "mean_Å": 1.47}}, "formulas_after_protons_moved": {"SiC₄H₁₃N": 1}, "heights_Å": [3.9], "spacing_Å": 13.7, "hidden_share": 0.27, "widest_opening_Å": 8.2, "charge_e": 1.7, "protons_on_the_face": {"O–H": 5}, "dipole_e_Å": 2.47, "work_function_eV": 3.16}, {"molecules": 2, "per_nm2": 1.2, "bonds_to_the_face": {"Si–O": {"for_each_molecule": 1.0, "mean_Å": 1.69}}, "hydrogen_bonds": {"its N–H to the face's O": {"for_each_molecule": 0.5, "mean_Å": 1.47}}, "formulas_after_protons_moved": {"SiC₄H₁₂N": 1, "SiC₄H₁₃N": 1}, "heights_Å": [3.8, 3.9], "spacing_Å": 6.2, "hidden_share": 0.53, "widest_opening_Å": 6.5, "charge_e": 1.29, "protons_on_the_face": {"O–H": 4}, "dipole_e_Å": 2.39, "work_function_eV": 3.25}, {"molecules": 3, "per_nm2": 1.8, "is": "the full layer", "bonds_to_the_face": {"Si–O": {"for_each_molecule": 1.0, "mean_Å": 1.66}}, "hydrogen_bonds": {"its N–H to the face's O": {"for_each_molecule": 0.7, "mean_Å": 1.42}}, "formulas_after_protons_moved": {"SiC₄H₁₂N": 1, "SiC₄H₁₃N": 2}, "heights_Å": [3.9, 3.9, 3.9], "spacing_Å": 6.2, "hidden_share": 0.78, "widest_opening_Å": 3.2, "charge_e": 1.39, "protons_on_the_face": {"O–H": 2}, "dipole_e_Å": 3.18, "work_function_eV": 2.38}, {"molecules": 4, "per_nm2": 2.5, "is": "one more than the full layer", "bonds_to_the_face": {"Si–O": {"for_each_molecule": 1.0, "mean_Å": 1.66}}, "hydrogen_bonds": {"its N–H to the face's O": {"for_each_molecule": 0.5, "mean_Å": 2.08}, "the face's O–H to its N": {"for_each_molecule": 0.2, "mean_Å": 1.83}}, "formulas_after_protons_moved": {"SiC₄H₁₃N": 2, "SiC₄H₁₂N": 2}, "heights_Å": [3.7, 3.9, 4.5, 4.5], "spacing_Å": 5.7, "hidden_share": 0.95, "widest_opening_Å": 1.0, "charge_e": 1.27, "protons_on_the_face": {"O–H": 1}, "dipole_e_Å": 3.43, "work_function_eV": 2.1}]}, "full_layer": {"criterion": "By our own criterion the layer is full once further molecules would each gain over 1.3 eV less than the first, on average. That includes 0.8 eV, as its first molecule lies deeper than in the separate calculation on the clean face. The rest is the least limit that we use.", "molecules": 3, "per_nm2": 1.8, "count_by_each_method_among_the_listed_coverages": {"r²SCAN+rVV10": 3, "rev-vdW-DF2": 3, "optB88-vdW": 3, "RPBE": 2}}, "values": [{"quantity": "the energy of adding the first molecule", "eV": {"r²SCAN+rVV10": -1.94, "rev-vdW-DF2": -1.75, "optB88-vdW": -2.06, "RPBE": -0.98}, "agreement": "The slab's 3 methods with dispersion agree on the sign, and span 0.31 eV, or 16% of r²SCAN+rVV10's value. RPBE, without dispersion, has the same sign as r²SCAN+rVV10."}, {"quantity": "the mean energy of adding a molecule, up to the full layer", "eV": {"r²SCAN+rVV10": -1.24, "rev-vdW-DF2": -1.14, "optB88-vdW": -1.35, "RPBE": -0.02}, "agreement": "The slab's 3 methods with dispersion agree on the sign, and span 0.21 eV, or 17% of r²SCAN+rVV10's value."}], "notes": ["On a 3×3 mesh of k-points, r²SCAN+rVV10 moves the first molecule's energy by +0.05 eV (3%).", "On a 3×3 mesh of k-points, r²SCAN+rVV10 moves the full layer's mean energy by +0.01 eV (1%)."], "structure": {"about": "The full layer as r²SCAN+rVV10 relaxed it, in Å, without the hydrogens on carbon. The vacuum lies along +z.", "cell_in_the_plane": [[13.69, 0.0], [-6.84, 11.85]], "molecules": ["Si -1.06 2.83 17.21; C -1.00 1.07 17.80; C 0.42 3.77 17.86; C -2.64 4.92 18.20; N -2.47 3.52 17.90; C -3.69 2.77 18.11", "Si 5.09 1.37 17.15; C 6.72 0.80 17.82; C 4.55 2.88 18.06; C 2.64 0.47 18.24; N 3.87 0.02 17.55; C 4.41 -1.22 18.16", "Si 2.97 7.53 17.17; C 1.36 7.97 17.98; C 3.64 6.02 17.98; C 5.42 8.53 18.18; N 4.12 8.92 17.56; C 3.51 10.08 18.27"], "atoms_of_the_face_that_they_are_bonded_to": "O -0.99 2.83 15.52; H 3.49 -0.29 16.57; H 4.44 9.30 16.57; O 2.94 7.40 15.53; O 4.94 1.61 15.53"}, "notes_on_the_results": {"doubts": ["By r²SCAN+rVV10 this form wouldn't be taken up in 100 s at 100 Pa and then stay for a second, between 100 and 300 °C, so the layer may not form.", "A proton moved as the first molecule relaxed, so that its energy is that of SiC₄H₁₃N, and not quite its equation's.", "Its first molecule's energy is -1.94 eV in r²SCAN+rVV10, where the separate calculation of its reactions on the clean face gave -1.04, at another site or in another pose or cell."]}, "run_times": ["search for a layer's packing with the learned potential PET-MAD and D3(BJ), 5 runs (214 to 286 atoms): 286 to 947 s each on 32 vCPUs (AMD EPYC, Intel Xeon).", "r²SCAN+rVV10 relaxation, with the learned potential PET-MAD choosing the steps, 4 runs (196 to 230 atoms): 104 to 1,221 s each on 16 vCPUs (AMD EPYC, Intel Xeon).", "r²SCAN+rVV10 single point, with a search for lower electronic states, 3 runs (196 to 264 atoms): 1,373 to 1,896 s each on 16 vCPUs (AMD EPYC, Intel Xeon).", "anneals by molecular dynamics, and relaxations with a learned potential, and not DFT, 4 runs (213 to 264 atoms): 74 to 208 s each on one shared H100.", "r²SCAN+rVV10 start of a relaxation, with the learned potential PET-MAD choosing the steps, 20 runs (213 to 264 atoms): 209 to 1,565 s each on 16 vCPUs (AMD EPYC, Intel Xeon).", "a run of the DFT code that needed more memory, 7 runs (213 to 247 atoms): 924 to 2,273 s each on 16 vCPUs (AMD EPYC, Intel Xeon).", "r²SCAN+rVV10 single point, with a search for lower electronic states, 7 runs (196 to 247 atoms): 758 to 2,445 s each on 32 vCPUs (AMD EPYC, Intel Xeon).", "r²SCAN+rVV10 relaxation of a molecule in the DFT code, with the learned potential PET-MAD choosing the steps, 2 runs (10 to 27 atoms): 41 to 53 s each on 8 vCPUs (AMD EPYC, Intel Xeon).", "r²SCAN+rVV10 single point of a molecule in the DFT code, with a search for lower electronic states, 2 runs (10 to 27 atoms): 43 to 50 s each on 8 vCPUs (AMD EPYC, Intel Xeon).", "search for a layer's weakest molecule with the learned potential PET-MAD and D3(BJ), 2 runs (232 to 250 atoms): 74 to 190 s each on 16 vCPUs (AMD EPYC).", "rev-vdW-DF2 single point, with a search for lower electronic states, 4 runs (196 to 264 atoms): 691 to 3,419 s each on 16 vCPUs (AMD EPYC, Intel Xeon).", "optB88-vdW single point, with a search for lower electronic states, 4 runs (196 to 264 atoms): 800 to 1,884 s each on 16 vCPUs (AMD EPYC, Intel Xeon).", "RPBE single point, with a search for lower electronic states, 5 runs (196 to 264 atoms): 672 to 3,973 s each on 16 vCPUs (AMD EPYC, Intel Xeon).", "rev-vdW-DF2 single point, with a search for lower electronic states (213 atoms): 2,850 s on 32 vCPUs (Intel Xeon).", "optB88-vdW single point, with a search for lower electronic states (213 atoms): 1,917 s on 32 vCPUs (Intel Xeon).", "rev-vdW-DF2 single point of a molecule in the DFT code, with a search for lower electronic states, 2 runs (10 to 27 atoms): 36 to 50 s each on 8 vCPUs (AMD EPYC, Intel Xeon).", "optB88-vdW single point of a molecule in the DFT code, with a search for lower electronic states, 2 runs (10 to 27 atoms): 37 to 56 s each on 8 vCPUs (AMD EPYC, Intel Xeon).", "RPBE single point of a molecule in the DFT code, with a search for lower electronic states, 2 runs (10 to 27 atoms): 38 to 57 s each on 8 vCPUs (Intel Xeon).", "a run of the DFT code that needed more memory (247 atoms): 1,282 s on 32 vCPUs (Intel Xeon).", "r²SCAN+rVV10 single point, with a search for lower electronic states (247 atoms): 2,467 s on 60 vCPUs (Intel Xeon)."]}